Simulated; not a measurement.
{"fragment": "CpH", "formula": "C5H6", "abbreviations": {"CpH": "cyclopentadiene, C5H6"}, "face": "η₂-CuAl(001)", "about": "Part of a network of reactions for the thermal atomic layer deposition of CuAl on itself. The slab was cut from the crystal at rev-vdW-DF2's lattice (a = 12.064, b = 4.085, c = 6.914 Å), and is 11.3 Å thick, with its lowest 70% of atoms held and Al and Cu outermost. That cell is monoclinic, with β = 124.9°. In rev-vdW-DF2 it had the lowest surface energy of 43 endings of 6 low-index faces that aren't polar, each in its smallest cell, at chemical potentials midway between those of the film's equilibria with its two neighbouring solids. In rev-vdW-DF2's tests of this slab with Cl, CO and an adatom, a finer k-mesh than the energies' moved an energy of adsorption by up to 0.02 eV (1.6%), a wider cell (where the site was the same) by 0.01 eV (1.1%), and more held layers by 0.05 eV (3.6%), where the percentages are of those energies' mean size. The film is taken to be this form of the crystal, though it may grow in another, or be amorphous.", "method": "Plane-wave PAW DFT. rev-vdW-DF2 made the structures and vibrations, from starts that learned potentials proposed, and r²SCAN+rVV10, optB88-vdW and RPBE are single points on those structures. optB88-vdW is close kin to rev-vdW-DF2, so their agreement shows little, and RPBE has no dispersion, so it binds large fragments too weakly. A star marks what is adsorbed. Each fragment is alone in its cell on a clean face, where a film that grows is crowded and rough. Energies are electronic, with no zero-point energy unless they say so. The slab is Al60Cu55, with its lowest 80 atoms held, in a cell of 1.23 nm² by 27.5 Å, with a dipole correction. Its k-mesh is 2×2 shifted for structures and 3×3 shifted for energies, which are extrapolated from a Gaussian smearing of 0.2 eV. Each energy had a search for lower electronic states. rev-vdW-DF2's also tested for a magnet, and the other methods have spin only where it found one. Free molecules and solids were relaxed in rev-vdW-DF2 too, in cells and meshes of their own, and each method has one cutoff for them and the slab. Atoms count as bonded within 1.22 times the sum of their covalent radii plus 0.1 Å, and hollows of different stacking aren't told apart. Wavenumbers are with the slab held still, so by the reduced mass the stretch of a bond to one of its atoms is too low, by up to about half where that atom is much the lighter.", "search": "The learned potential PET-MAD relaxed 112 starts, which were made by docking it at random sites. It then tried 96 changes to the lowest. Another learned potential relaxed 144 more starts. DFT relaxed 4 of the proposed structures.", "known_errors": ["Against 9 binding energies of H, O and small molecules on Ru, Rh and Ir, derived from measurements, the mean absolute error was 0.33 eV (29% of the mean size) in rev-vdW-DF2, 0.49 (43%) in r²SCAN+rVV10, 0.33 (29%) in optB88-vdW and 0.29 (25%) in RPBE. In rev-vdW-DF2, all of them were too strong. RPBE's error is mostly that of NH₃ and two alkanes, which it binds too weakly or not at all. In rev-vdW-DF2, 7 differences between them of over 0.2 eV (0.61 on average) were 25% off, and 100% had the right sign. So rev-vdW-DF2 missed our pass mark (0.2 eV and 25%, with differences under 50% off and 85% right in sign). Trends between faces are barely tested. No measured case had a halogen, a precursor or a large ligand, or was on Mo or a compound.", "A random 75 early fragments were searched again, about three times as hard and from another seed. In rev-vdW-DF2 that found a state over 0.1 eV lower (3% of a mean formation energy) in 6 of them, by at most 0.8 eV. The larger ones among them had had about 50 to 65 starts on PET-MAD, where later ones have 112."], "first_starts_that_became_something_else_on_PET-MAD": {"cyclo[CCHCH2CHCH]* + H*": 1}, "adsorption_energy_eV": {"reaction": "CpH(g) → CpH*", "rev-vdW-DF2": -1.64, "r²SCAN+rVV10": -1.73, "optB88-vdW": -1.73, "RPBE": -0.63, "range": "1.10 eV, 77% of their mean size (0.09 eV without RPBE)", "signs": "agree"}, "formation_energy_eV": {"reaction": "5 CH4(g) → CpH* + 7 H2(g)", "rev-vdW-DF2": 4.36, "r²SCAN+rVV10": 5.03, "optB88-vdW": 4.24, "RPBE": 5.87, "range": "1.63 eV, 33% of their mean size (0.79 eV without RPBE)", "signs": "agree"}, "desorption": {"about": "Whole, by detailed balance with an ideal gas, assuming that every collision sticks with no barrier, on 15 sites a nm². It may react sooner. The adsorbate's atoms vibrate harmonically on a rigid slab, with imaginary modes and those under 50 cm⁻¹ raised to that, which understates the entropy of what is loosely bound.", "°C": [200, 300, 400], "rev-vdW-DF2_zero_point_change_on_adsorbing_eV": 0.02, "free_energy_of_adsorption_at_10_Pa_eV": {"rev-vdW-DF2": [-0.27, 0.01, 0.29], "r²SCAN+rVV10": [-0.36, -0.08, 0.2], "optB88-vdW": [-0.36, -0.08, 0.2], "RPBE": [0.74, 1.03, 1.3]}, "log10_rate_constant_per_s": {"rev-vdW-DF2": [1.1, 4.0, 6.1], "r²SCAN+rVV10": [0.2, 3.3, 5.4], "optB88-vdW": [0.2, 3.3, 5.4], "RPBE": [11.9, 13.0, 13.7], "range": [11.7, 9.7, 8.3], "range_without_RPBE": [0.9, 0.7, 0.7]}}, "in_rev-vdW-DF2": {"bonded": "C to 1 Al (×4)", "bonds_to_the_slab_Å": {"C1–Al(s)": [2.52], "C3–Al(s)": [2.52], "C5–Al(s)": [2.08], "C10–Al(s)": [2.08]}, "own_bonds_Å": {"C1–C3": 1.38, "C3–C5": 1.48, "C5–C7": 1.56, "C1–C10": 1.48, "C7–C10": 1.56}, "bader_charge_e": -1.37, "bader_charges_e": {"C1": -0.19, "C3": -0.19, "C5": -0.54, "C7": 0.03, "C10": -0.54}, "work_function_eV": {"clean": 4.09, "with_it": 3.87}, "largest_move_of_a_slab_atom_Å": 0.36, "wavenumbers_cm-1": "111 115 156 235 257 313 444 570 667 745 761 817 855 891 899 972 989 996 997 1077 1138 1159 1233 1243 1324 1427 1468 2842 2890 2948 2951 3063 3081", "poses_and_their_eV_above_it_on_the_structures_mesh": [["C to 1 Al (×4)", 0.0], ["C to 1 Al (×2)", 0.1], ["C to 1 Al (×2)", 0.34], ["C to 1 Al (×2)", 0.37]], "structure_Å": "C1 0.00 0.00 2.23; H2 0.98 0.46 2.36; C3 -1.19 0.70 2.23; H4 -1.26 1.78 2.36; C5 -2.36 -0.21 2.17; H6 -3.16 0.12 2.85; C7 -1.73 -1.57 2.58; H8 -1.81 -1.71 3.67; H9 -2.24 -2.44 2.12; C10 -0.23 -1.47 2.17; H11 0.45 -2.01 2.86; Al(s) -0.09 1.20 0.01; Al(s) -3.25 -0.31 0.30; Al(s) 0.11 -2.30 0.30"}, "run_times": ["a search for a fragment's poses with the learned potential PET-MAD (126 atoms): 785 s on 16 vCPUs (Intel Xeon).", "relaxations with a learned potential, and not DFT (126 atoms): 11 s on one shared H100.", "rev-vdW-DF2 relaxation of a slab, 5 runs (115 to 126 atoms): 109 to 374 s each on 16 vCPUs (AMD EPYC, Intel Xeon).", "rev-vdW-DF2 single point on a slab, with a search for lower electronic states, 3 runs (115 to 126 atoms): 61 to 696 s each on 16 vCPUs (AMD EPYC, Intel Xeon).", "r²SCAN+rVV10 single point on a slab, with a search for lower electronic states, 2 runs (115 to 126 atoms): 171 to 221 s each on 16 vCPUs (AMD EPYC).", "optB88-vdW single point on a slab, with a search for lower electronic states, 2 runs (115 to 126 atoms): 64 to 266 s each on 16 vCPUs (AMD EPYC, Intel Xeon).", "RPBE single point on a slab, with a search for lower electronic states, 2 runs (115 to 126 atoms): 43 to 62 s each on 16 vCPUs (AMD EPYC).", "rev-vdW-DF2 force constants of an adsorbate by finite differences in the DFT code, 2 runs (126 atoms): 555 to 1,040 s each on 16 vCPUs (AMD EPYC)."]}